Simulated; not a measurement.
{"title": "On α-AlF₃(01-12) at its sixfold site, one Al atom takes 3 tfac in exchange for the surface's halide", "sort": "ligand exchange", "process": "A model of a step in thermal atomic layer etching. Materials and reagents are varied systematically, so this pair needn't be a known or workable etch.", "surface": "α-AlF₃(01-12) at its sixfold site. The reacting atom is one of the top Al atoms, chosen for its bonds to F. It starts with 6 F as neighbours, of which 1 F is terminal.", "notation": "Each energy is that of its equation's right side less the left, so it's negative where energy is released. What isn't in square brackets is a gas. tfac is trifluoroacetylacetonate.", "series": [{"series": "On fluorides and fluorinated surfaces, a metal atom takes 3 tfac in exchange for the surface's halide", "what_changes": "the surface", "here": "α-AlF₃(01-12) at its sixfold site"}, {"series": "On surfaces of AlF₃, a metal atom takes 3 tfac in exchange for the surface's halide", "what_changes": "the face or the site", "here": "α-AlF₃(01-12) at its sixfold site"}, {"series": "On α-AlF₃(01-12) at its sixfold site, one Al atom takes 3 of an anionic ligand in exchange for the surface's halide", "what_changes": "the ligand", "here": "tfac"}, {"series": "On α-AlF₃(01-12) at its sixfold site, one Al atom takes one tfac after another", "what_changes": "their number", "here": 3}, {"series": "On fluorides and fluorinated surfaces, a metal atom takes as many tfac as its valence", "what_changes": "the surface", "here": "α-AlF₃(01-12) at its sixfold site"}], "method": {"slab": "The slab was cut from the crystal, at r²SCAN+rVV10's lattice, as a stoichiometric and nonpolar one whose ending the learned potential PET-MAD chose. Both its sides were relaxed in r²SCAN+rVV10 before its lowest atoms were held. For this record DFT relaxed all but the 56 held atoms of the slab's 192 (Al₄₈F₁₄₄), in a periodic cell of 13.87 by 13.87 Å at 88° (1.92 nm²) that is 30 Å high.", "dft": "Plane-wave PAW DFT in our DFT code, with a cutoff of 570 eV (around which the plane waves fade out), the Γ point alone, Gaussian smearing of 0.02 eV and a dipole correction. Each gas is one molecule in a box, at the same cutoff. Structures were converged on r²SCAN+rVV10's own forces, to 0.03 eV/Å unless a doubt says otherwise, by our optimiser, in which a learned potential only chooses the next point. Each energy is then a single point with a search for lower electronic states, magnetic ones included. The values in HSE06-D3(BJ), rev-vdW-DF2, RPBE and ωB97M-V are such single points on r²SCAN+rVV10's structures, and not those methods' own minima or saddles. RPBE has no dispersion term, so can put a state that dispersion binds, as it does a large adsorbed molecule, far too high.", "search": "Each changed surface was searched with the potential PET-MAD-S 1.6, learned from r²SCAN without spin, with D3(BJ) added, in 480 to 528 relaxations from random starts, short hot dynamics, ligands placed anew and hops of anions. Only forms in which every ligand is whole and bonded to the reacting atom, and no other metal atom has moved by over 1.6 Å, were counted. Those counts include a deeper search, from new starts and with more moves of anions, for the surface with 2 tfac on its Al atom and 2 F fewer, the surface with 3 tfac on its Al atom and 3 F fewer and the surface without its Al atom and 3 F. For the surface with 3 tfac on its Al atom and 3 F fewer, DFT also relaxed a form that was found from another start. For the surface without its Al atom and 3 F, with its other metal atoms free to change sites, DFT also relaxed a form that was found from another start. The vacancy was also searched without the limit on moves. More starts were then made from these states' forms and their relatives' (with other ligands, or more or fewer, on this slab or a like one), and most were first relaxed and ranked with a second learned potential. Such a start led DFT to the given form of [the surface with 3 tfac on its Al atom and 3 F fewer] and [the surface without its Al atom and 3 F, with its other metal atoms free to change sites]. This record's counts and times leave out that ranking, and the starts that weren't kept. Molecules' shapes and spins were searched with the learned potential OrbMol-v2. DFT relaxed the lowest one or few of each, and its own lowest is given. A lower form may exist.", "crystal": "The bulk crystal is AlF₃ in the space group R-3c, relaxed in r²SCAN+rVV10, with a 5×5×5 mesh of k-points."}, "known_errors": ["This sort missed our check against the temperatures at which chlorosilanes and TiCl₄ begin to etch fluoride powders, which tests only an order. Over 17 cases, the energy of an atom's whole removal from one flat face in r²SCAN+rVV10 put 28 of 38 like pairs (74%) in the measured order, where the mark was 75% and chance gives 50%. Those cases rest on seven slabs, and no other ligand or sort of surface was tested.", "A search with twice the effort and another seed led DFT to a form of one of the changed surfaces over 0.1 eV lower in 11 of 46 repeated cases (by up to 1.33 eV). Those repeats were made without any deeper search. On halides, slabs with 1.5 to 2.1 times the atoms changed 12 cases' energies by 0.076 eV on average (2.1% of their mean size), and by at most 0.22. VASP, on the same structures and where it found the same total moments, changed 26 cases' energies by 0.035 eV on average (1.3% of their mean size), and by at most 0.18. A finer k-mesh changed 24 cases' energies by 0.007 eV on average (0.2% of their mean size), and by at most 0.08.", "With two or more ligands on the atom, one search alone can miss a far lower form. ", "Molecules and crystals passed our check of the changes between like cases, against measured or tabulated enthalpies, which include the vibrations that these energies lack. r²SCAN+rVV10's mean errors, with their shares of the enthalpies' mean size, were 0.17 eV (5%) for 19 sublimations of halides, 0.10 eV (9%) for 13 gaseous dimers and adducts, 0.31 eV (33%) for 9 gas reactions that each exchange two to four F for Cl (half of it from InF₃ alone) and 0.33 eV (35%) for 4 reactions that form gaseous acetylacetonates. In the first two groups its values mostly lie above the enthalpies. On r²SCAN+rVV10's structures the four shares were 4, 8, 50 and 52% in HSE06-D3(BJ); 11, 10, 39 and 46% in rev-vdW-DF2; 43, 42, 41 and 53% in RPBE; 4, 5, 35 and 24% in ωB97M-V.", "Energies are electronic ones, extrapolated to no smearing, with no zero-point, thermal or entropy terms and no spin–orbit coupling. They hold for this slab and coverage, and the slab's size wasn't varied for this case.", "These are differences between minima. No barrier was calculated, nor any decomposition of the ligands, and each gas is the one written molecule, though some would condense or form larger ones."], "doubts": ["Some of these results are doubtful; see the notes after them."], "values": [{"quantity": "energy to take up the last ligand from its acid", "definition": "[the surface with 2 tfac on its Al atom and 2 F fewer] + Htfac → [the surface with 3 tfac on its Al atom and 3 F fewer] + HF", "eV": {"r²SCAN+rVV10": 1.03, "HSE06-D3(BJ)": 0.85, "rev-vdW-DF2": 0.97, "RPBE": 1.37, "ωB97M-V": 0.88}, "agreement": "The 4 methods with dispersion agree on the sign, and span 0.18 eV, or 17% of r²SCAN+rVV10's value. RPBE, without dispersion, has the same sign as r²SCAN+rVV10."}, {"quantity": "energy for the atom to leave with its ligands", "definition": "[the surface with 3 tfac on its Al atom and 3 F fewer] → [the surface without its Al atom and 3 F] + Al(tfac)₃", "eV": {"r²SCAN+rVV10": 4.83, "HSE06-D3(BJ)": 4.05, "rev-vdW-DF2": 3.64, "RPBE": -0.23, "ωB97M-V": 4.7}, "agreement": "The 4 methods with dispersion agree on the sign, and span 1.19 eV, or 25% of r²SCAN+rVV10's value. RPBE, without dispersion, has the opposite sign to r²SCAN+rVV10."}, {"quantity": "energy for the atom to leave as its plain halide", "definition": "[the starting surface] → [the surface without its Al atom and 3 F] + AlF₃", "eV": {"r²SCAN+rVV10": 5.76, "HSE06-D3(BJ)": 5.3, "rev-vdW-DF2": 4.82, "RPBE": 3.32, "ωB97M-V": 5.52}, "agreement": "The 4 methods with dispersion agree on the sign, and span 0.94 eV, or 16% of r²SCAN+rVV10's value. RPBE, without dispersion, has the same sign as r²SCAN+rVV10."}, {"quantity": "energy of the whole removal from this site", "definition": "[the starting surface] + 3 Htfac → [the surface without its Al atom and 3 F] + Al(tfac)₃ + 3 HF", "eV": {"r²SCAN+rVV10": 4.4, "HSE06-D3(BJ)": 4.0, "rev-vdW-DF2": 3.79, "RPBE": 3.07, "ωB97M-V": 4.02}, "agreement": "The 4 methods with dispersion agree on the sign, and span 0.61 eV, or 14% of r²SCAN+rVV10's value. RPBE, without dispersion, has the same sign as r²SCAN+rVV10."}, {"quantity": "energy of the vacancy's healing", "definition": "[the surface without its Al atom and 3 F] → [the surface without its Al atom and 3 F, with its other metal atoms free to change sites]", "eV": {"r²SCAN+rVV10": -0.78, "HSE06-D3(BJ)": -0.61, "rev-vdW-DF2": -0.77, "RPBE": -0.86, "ωB97M-V": -0.8}, "agreement": "The 4 methods with dispersion agree on the sign, and span 0.19 eV, or 24% of r²SCAN+rVV10's value. RPBE, without dispersion, has the same sign as r²SCAN+rVV10."}, {"quantity": "energy of the whole removal from the bulk crystal", "definition": "[one Al atom's share of the bulk crystal] + 3 Htfac → Al(tfac)₃ + 3 HF", "eV": {"r²SCAN+rVV10": 2.07, "HSE06-D3(BJ)": 1.84, "rev-vdW-DF2": 1.81, "RPBE": 1.56, "ωB97M-V": 1.76}, "agreement": "The 4 methods with dispersion agree on the sign, and span 0.31 eV, or 15% of r²SCAN+rVV10's value. RPBE, without dispersion, has the same sign as r²SCAN+rVV10."}], "notes": ["In the search for the surface with 2 tfac on its Al atom and 2 F fewer, the learned potential met a form 1.21 eV below its own lowest, in which a ligand was no longer bonded to the reacting atom, and which DFT didn't calculate. That form was passed over, so the state may be metastable.", "In the search for the surface with 3 tfac on its Al atom and 3 F fewer, the learned potential met a form 1.55 eV below the given one, in which a ligand was no longer bonded to the reacting atom, and which DFT didn't calculate. That form was passed over, so the state may be metastable.", "With 3 tfac, the Al atom has moved 2.1 Å from its site, and is already partly removed.", "The energies of leaving and removal are to the vacancy at the atom's own site. Adding the energy of healing gives them once its neighbours have moved."], "states": {"about": "All of these are r²SCAN+rVV10's, unless a key names another method. An atom's number is its place in the cell, and a bonded neighbour is any atom within about 1.3 times the sum of the covalent radii. A slab's gap and edges are those of the whole thin slab at its k-points, surface states and underside included, so they aren't the material's own. Where a molecule has no bound empty level, its LUMO is a state of its box. The dipole is the whole cell's, and is positive where its positive end is on top. Numbers differ from state to state. Positions are those of the reacting atom, its ligands and their bonded neighbours, or of the atoms around a vacancy, with the vacuum along +z.", "each": [{"state": "the starting surface", "formula": "Al₄₈F₁₄₄", "bonded_neighbours_Å": {"Al18": "F178 1.66, F65 1.84, F117 1.84, F105 1.85, F104 1.86, F61 1.90"}, "bonds_that_tie_it_to_the_surface_Å": {"Al18": [1.84, 1.84, 1.85, 1.86, 1.9]}, "bader_charges_e": {"Al18": 2.66}, "gap_eV": {"r²SCAN+rVV10": 6.76, "HSE06-D3(BJ)": 8.2}, "band_edges_from_the_vacuum_eV": {"r²SCAN+rVV10": {"highest_filled": -10.18, "lowest_empty": -3.42}, "HSE06-D3(BJ)": {"highest_filled": -11.37, "lowest_empty": -3.17}}, "dipole_e_Å": 0.0, "positions_Å": "Al18 10.82 0.39 14.92; F61 11.07 0.01 13.07; F65 12.62 0.09 15.10; F104 11.20 2.14 14.41; F105 9.06 0.62 14.42; F117 10.52 -1.41 15.13; F178 10.53 0.81 16.50"}, {"state": "the surface with 2 tfac on its Al atom and 2 F fewer", "formula": "Al₄₈C₁₀H₈O₄F₁₄₈", "other_starts_relaxed_by_dft_lie_higher_by_eV": [0.08, 0.1], "bonded_neighbours_Å": {"Al18": "F115 1.77, F103 1.79, F176 1.81, F61 1.83, O191 1.81, O205 2.03"}, "bonds_that_tie_it_to_the_surface_Å": {"Al18": [1.77, 1.79, 1.81, 1.83]}, "ligands'_bonds_to_metal_atoms_Å": ["tfac: O191–Al18 1.81, F195–Al17 2.08, O200–Al16 1.83", "tfac: O205–Al18 2.03, O205–Al47 2.00, F208–Al47 2.00, O214–Al29 1.83"], "rise_from_its_starting_place_Å": -0.16, "bader_charges_e": {"Al18": 2.65, "O191": -1.36, "O200": -1.33, "O205": -1.37, "O214": -1.31, "sum over the ligands": -1.68}, "gap_eV": {"r²SCAN+rVV10": 2.97, "HSE06-D3(BJ)": 3.85}, "dipole_e_Å": 2.18}, {"state": "the surface with 3 tfac on its Al atom and 3 F fewer", "formula": "Al₄₈C₁₅H₁₂O₆F₁₅₀", "other_starts_relaxed_by_dft_lie_higher_by_eV": [0.32, 0.9, 0.96, 1.09, 1.17, 1.35, 1.42, 1.56], "bonded_neighbours_Å": {"Al18": "F116 1.74, F104 1.85, O218 1.74, O204 1.79, O199 1.91"}, "bonds_that_tie_it_to_the_surface_Å": {"Al18": [1.74, 1.85]}, "ligands'_bonds_to_metal_atoms_Å": ["tfac: O190–Al30 1.84, F194–Al42 2.16, O199–Al17 1.98, O199–Al18 1.91", "tfac: O204–Al18 1.79, O213–Al29 1.83", "tfac: O218–Al18 1.74, O227–Al16 1.77"], "rise_from_its_starting_place_Å": 1.46, "bader_charges_e": {"Al18": 2.64, "O190": -1.32, "O199": -1.43, "O204": -1.39, "O213": -1.35, "O218": -1.38, "O227": -1.36, "sum over the ligands": -2.54}, "gap_eV": {"r²SCAN+rVV10": 2.34, "HSE06-D3(BJ)": 3.21}, "band_edges_from_the_vacuum_eV": {"r²SCAN+rVV10": {"highest_filled": -6.76, "lowest_empty": -4.42}, "HSE06-D3(BJ)": {"highest_filled": -7.28, "lowest_empty": -4.08}}, "dipole_e_Å": 2.57, "positions_Å": "Al16 10.90 4.03 14.70; Al17 7.35 0.39 14.69; Al18 9.59 -0.37 16.38; Al29 10.75 -3.08 14.74; Al30 7.25 -3.11 14.75; Al42 3.72 -3.07 14.58; F104 9.12 0.57 14.86; F116 10.45 -1.39 15.26; O190 6.92 -2.60 16.49; C191 6.07 -2.19 17.31; C192 5.02 -3.24 17.73; F193 4.28 -2.89 18.76; F194 4.14 -3.44 16.66; F195 5.59 -4.41 17.97; C196 6.00 -0.93 17.90; C197 6.87 0.11 17.59; C198 6.88 1.38 18.34; O199 7.74 0.03 16.60; H200 5.25 -0.75 18.65; H201 6.12 1.41 19.11; H202 7.87 1.52 18.78; H203 6.75 2.22 17.64; O204 9.38 -1.59 17.68; C205 9.55 -2.45 18.61; C206 8.68 -2.20 19.85; F207 7.52 -2.89 19.75; F208 9.27 -2.58 20.99; F209 8.36 -0.90 19.98; C210 10.37 -3.54 18.65; C211 11.29 -3.93 17.63; C212 12.42 -4.82 18.00; O213 11.21 -3.49 16.46; H214 10.41 -4.08 19.58; H215 12.44 -5.67 17.31; H216 13.34 -4.25 17.84; H217 12.35 -5.17 19.02; O218 10.63 0.81 17.13; C219 11.59 1.07 17.94; C220 12.07 -0.09 18.82; F221 13.22 0.19 19.44; F222 11.15 -0.35 19.78; F223 12.24 -1.20 18.10; C224 12.11 2.31 18.18; C225 11.76 3.44 17.40; C226 11.85 4.80 17.98; O227 11.29 3.26 16.25; H228 12.79 2.44 19.01; H229 12.04 5.56 17.22; H230 10.88 5.02 18.45; H231 12.62 4.85 18.75"}, {"state": "Htfac", "formula": "C₅H₅O₂F₃", "bonded_neighbours_Å": {"H1": "O11 1.02"}, "bader_charges_e": {"H1": 0.65, "O11": -1.19}}, {"state": "HF", "formula": "HF", "bonded_neighbours_Å": {"H1": "F2 0.92"}, "bader_charges_e": {"H1": 0.72, "F2": -0.72}}, {"state": "the surface without its Al atom and 3 F", "formula": "Al₄₇F₁₄₁", "other_starts_relaxed_by_dft_lie_higher_by_eV": [0.15, 0.2, 0.44], "bonded_neighbours_Å": {"F102": "Al17 1.64", "F60": "Al3 1.68", "F101": "Al16 1.64", "F114": "Al28 1.64", "F64": "Al46 1.64", "Al28": "F114 1.64, F96 1.77, F78 1.77, F134 1.78, F180 1.89", "Al16": "F101 1.64, F174 1.75, F99 1.76, F98 1.80, F100 1.91", "Al35": "F90 1.72, F100 1.73, F103 1.73, F145 1.81, F176 1.81"}, "gap_eV": {"r²SCAN+rVV10": 6.41, "HSE06-D3(BJ)": 7.8}, "dipole_e_Å": 0.45, "positions_Å": "Al16 10.98 3.91 14.67; Al28 10.68 -3.07 14.68; Al35 7.49 3.81 14.68; F60 11.13 -0.07 12.99; F64 13.54 -0.17 16.00; F101 11.34 2.49 15.40; F102 8.86 0.47 15.27; F114 10.93 -2.30 16.10"}, {"state": "Al(tfac)₃", "formula": "AlC₁₅H₁₂O₆F₉", "bonded_neighbours_Å": {"Al1": "O39 1.87, O30 1.88, O25 1.88, O11 1.88, O2 1.89, O16 1.89"}, "bader_charges_e": {"Al1": 2.62, "O2": -1.3, "O11": -1.32, "O16": -1.3, "O25": -1.32, "O30": -1.3, "O39": -1.32}, "homo_lumo_gap_eV": {"r²SCAN+rVV10": 3.42, "HSE06-D3(BJ)": 4.26}, "positions_Å": "Al1 10.67 9.96 10.31; O2 10.86 8.71 8.91; C3 9.91 8.19 8.26; C4 10.38 7.45 7.01; F5 9.38 6.88 6.32; F6 11.01 8.30 6.18; F7 11.25 6.48 7.33; C8 8.56 8.24 8.55; C9 8.09 8.89 9.71; C10 6.64 8.87 10.06; O11 8.85 9.52 10.51; H12 7.85 7.74 7.90; H13 6.06 8.24 9.39; H14 6.26 9.89 10.02; H15 6.53 8.52 11.09; O16 10.17 11.26 9.03; C17 10.93 11.75 8.16; C18 10.18 12.52 7.07; F19 10.99 13.06 6.15; F20 9.32 11.70 6.44; F21 9.46 13.52 7.62; C22 12.31 11.66 8.10; C23 13.03 11.00 9.11; C24 14.53 10.98 9.08; O25 12.48 10.40 10.09; H26 12.84 12.13 7.29; H27 14.86 9.94 8.95; H28 14.94 11.59 8.29; H29 14.91 11.31 10.05; O30 11.16 8.64 11.55; C31 11.15 8.74 12.81; C32 11.51 7.43 13.52; F33 11.51 7.55 14.86; F34 12.72 7.01 13.14; F35 10.62 6.48 13.20; C36 10.87 9.87 13.56; C37 10.55 11.09 12.93; C38 10.29 12.31 13.75; O39 10.48 11.23 11.67; H40 10.90 9.82 14.63; H41 10.31 12.11 14.82; H42 9.32 12.73 13.47; H43 11.04 13.07 13.51"}, {"state": "AlF₃", "formula": "AlF₃", "bonded_neighbours_Å": {"Al1": "F4 1.63, F3 1.63, F2 1.63"}, "bader_charges_e": {"Al1": 2.6, "F4": -0.87}}, {"state": "the surface without its Al atom and 3 F, with its other metal atoms free to change sites", "formula": "Al₄₇F₁₄₁", "other_starts_relaxed_by_dft_lie_higher_by_eV": [0.31, 0.48, 0.61, 0.78, 0.84], "bonded_neighbours_Å": {"F64": "Al46 1.63", "Al46": "F64 1.63, F144 1.77, F167 1.80, F103 1.81, F60 1.89", "F103": "Al16 1.78, Al46 1.81", "F60": "Al3 1.78, Al46 1.89", "F115": "Al28 1.64", "Al47": "F173 1.66, F157 1.76, F78 1.77, F164 1.79, F169 1.84", "Al17": "F149 1.77, F105 1.78, F104 1.82, F143 1.90, F136 1.93, F150 1.97", "Al34": "F177 1.63, F175 1.81, F162 1.82, F180 1.83, F149 1.84"}, "gap_eV": {"r²SCAN+rVV10": 6.68, "HSE06-D3(BJ)": 8.1}, "dipole_e_Å": 0.27}]}, "notes_on_the_results": {"doubts": ["In the surface with 3 tfac on its Al atom and 3 F fewer the ligands come within 2.8 Å of their periodic images, so its energy is that of a crowded layer."]}, "run_times": ["r²SCAN+rVV10 relaxation in our DFT code, with the learned potential PET-MAD choosing the steps, 23 runs (188 to 231 atoms): 61 to 593 s each on 16 vCPUs (AMD EPYC, AMD EPYC 9755, Intel Xeon).", "r²SCAN+rVV10 single point in our DFT code, with a search for lower electronic states, 23 runs (188 to 231 atoms): 74 to 933 s each on 16 vCPUs (AMD EPYC, AMD EPYC 9755, Intel Xeon, Intel Xeon 6975P-C, Intel Xeon Platinum 8259CL).", "search for low forms with the learned potential PET-MAD and D3(BJ), 9 runs (188 to 231 atoms): 4,376 to 9,299 s each on 16 vCPUs (AMD EPYC, Intel Xeon).", "search for low forms with the learned potential PET-MAD and D3(BJ) (192 atoms): 3,108 s on 32 vCPUs (Intel Xeon).", "rev-vdW-DF2 single point in our DFT code, with a search for lower electronic states, 5 runs (188 to 231 atoms): 55 to 249 s each on 16 vCPUs (AMD EPYC, AMD EPYC 9755, Intel Xeon).", "RPBE single point in our DFT code, with a search for lower electronic states, 5 runs (188 to 231 atoms): 40 to 162 s each on 16 vCPUs (AMD EPYC, AMD EPYC 9755).", "HSE06-D3(BJ) single point in our DFT code, with a search for lower electronic states (192 atoms): 16 s on one H200.", "ωB97M-V single point in our DFT code, with a search for lower electronic states (192 atoms): 45 s on one H200.", "HSE06-D3(BJ) single point in our DFT code, with a search for lower electronic states, 4 runs (188 to 231 atoms): 20 to 25 s each on one H100.", "ωB97M-V single point in our DFT code, with a search for lower electronic states, 4 runs (188 to 231 atoms): 45 to 63 s each on one H100.", "search for a molecule's low forms with the learned potential OrbMol-v2, 4 runs (2 to 43 atoms): 16 to 428 s each on 8 vCPUs (AMD EPYC).", "r²SCAN+rVV10 relaxation of a molecule in our DFT code, with the learned potential OrbMol-v2 choosing the steps, 4 runs (2 to 43 atoms): 12 to 123 s each on 16 vCPUs (AMD EPYC).", "r²SCAN+rVV10 single point of a molecule in our DFT code, with a search for lower electronic states, 2 runs (15 to 43 atoms): 43 to 134 s each on 16 vCPUs (AMD EPYC, Intel Xeon).", "rev-vdW-DF2 single point of a molecule in our DFT code, with a search for lower electronic states, 2 runs (15 to 43 atoms): 20 to 50 s each on 16 vCPUs (AMD EPYC).", "RPBE single point of a molecule in our DFT code, with a search for lower electronic states, 2 runs (15 to 43 atoms): 10 to 30 s each on 16 vCPUs (AMD EPYC).", "HSE06-D3(BJ) single point of a molecule in our DFT code, with a search for lower electronic states (15 atoms): 19 s on one H200.", "ωB97M-V single point of a molecule in our DFT code, with a search for lower electronic states (15 atoms): 22 s on one H200.", "r²SCAN+rVV10 single point of a molecule in our DFT code, with a search for lower electronic states, 2 runs (2 to 4 atoms): 29 to 32 s each on 8 vCPUs (AMD EPYC).", "rev-vdW-DF2 single point of a molecule in our DFT code, with a search for lower electronic states, 2 runs (2 to 4 atoms): 18 s each on 8 vCPUs (AMD EPYC).", "RPBE single point of a molecule in our DFT code, with a search for lower electronic states, 2 runs (2 to 4 atoms): 9 to 10 s each on 8 vCPUs (AMD EPYC).", "HSE06-D3(BJ) single point of a molecule in our DFT code, with a search for lower electronic states, 2 runs (2 to 4 atoms): 19 to 20 s each on 8 vCPUs (AMD EPYC).", "ωB97M-V single point of a molecule in our DFT code, with a search for lower electronic states, 2 runs (2 to 4 atoms): 63 to 66 s each on 8 vCPUs (AMD EPYC).", "HSE06-D3(BJ) single point of a molecule in our DFT code, with a search for lower electronic states (43 atoms): 367 s on 16 vCPUs (Intel Xeon).", "a run of our DFT code that needed more memory (43 atoms): 228 s on 16 vCPUs (AMD EPYC 9755).", "ωB97M-V single point of a molecule in our DFT code, with a search for lower electronic states (43 atoms): 565 s on 32 vCPUs (AMD EPYC 9755).", "r²SCAN+rVV10 single point of the bulk crystal in our DFT code, with a search for lower electronic states (8 atoms): 4 s on 16 vCPUs (AMD EPYC).", "rev-vdW-DF2 single point of the bulk crystal in our DFT code, with a search for lower electronic states (8 atoms): 4 s on 16 vCPUs (AMD EPYC).", "RPBE single point of the bulk crystal in our DFT code, with a search for lower electronic states (8 atoms): 3 s on 16 vCPUs (AMD EPYC).", "HSE06-D3(BJ) single point of the bulk crystal in our DFT code, with a search for lower electronic states (8 atoms): 42 s on 16 vCPUs (AMD EPYC).", "ωB97M-V single point of the bulk crystal in our DFT code, with a search for lower electronic states (8 atoms): 23 s on one H200."]}